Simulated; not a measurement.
{"formula": "NiMn2Te6", "space_group": "P-31m", "property": "magnetic ground state among collinear orders", "method": {"name": "r²SCAN+rVV10", "program": "dft", "known_error": "On metals of V to Ni other than oxides and halides in our tests, it told rightly whether a magnet has a net moment or is an antiferromagnet in 82 of 96, made strong magnets' net moments 14% too large on average, and gave moments to 13 of 22 that have no magnetic order. Its competing phases and elements may have used any of our builds. Put on one zero, their energies agreed within 0.13 meV per atom in nine of ten, but about one magnetic run in fifty ended in another state."}, "notes": ["The moments are spins alone, and a site's is that within a sphere whose radius is about 0.4 of its atom's shortest bond.", "The values with spin–orbit coupling rest on a further run, with no atom moved and the spins started along c. All the others leave it out.", "The polarisation is averaged over about 0.1 eV.", "Moments that are too large can reverse the polarisation's sign, as they do in iron.", "In our tests, without rVV10, r²SCAN made most magnetic metals' net moments too large, a few by over half. A weak moment can be several times too large, and even a large one may not be real."], "caution": "Some of these results are doubtful; see the notes after them.", "values": {"magnetic_order": "ferromagnetic", "kind_of_order_is_decided_in_this_method": true, "net_moment_μB_per_formula_unit": 6.58, "magnetisation_T": 0.34, "site_moments_μB": {"Ni": 0.28, "Mn": 3.63, "Te": -0.12}, "spin_polarisation_at_fermi_level_percent": 59, "with_spin_orbit": {"sizes_of_spin_moments_μB": {"Ni": 0.26, "Mn": 3.64}, "net_spin_moment_μB_per_formula_unit": 6.53}, "without_it_on_the_same_k_points": {"sizes_of_spin_moments_μB": {"Ni": 0.25, "Mn": 3.62}, "net_spin_moment_μB_per_formula_unit": 6.41}, "list_of_orders": [{"order": "parallel spins", "energy_meV_per_magnetic_atom": 0}, {"order": "spins opposed in 1/3 of the Mn–Mn pairs at 3.91 Å and none at 5.74 Å", "energy_meV_per_magnetic_atom": 45}, {"order": "spins opposed in none of the Mn–Mn pairs at 3.91 Å and all at 5.74 Å", "energy_meV_per_magnetic_atom": 53}, {"order": "spins opposed in 2/3 of the Mn–Mn pairs at 3.91 Å and all at 5.74 Å", "energy_meV_per_magnetic_atom": 57}, {"order": "spins opposed in all of the Mn–Mn pairs at 3.91 Å and none at 5.74 Å", "energy_meV_per_magnetic_atom": 58}]}, "structure": {"cell": {"a": 6.765, "c": 5.751}, "sites": [["Ni", "1a", 0, 0, 0], ["Mn", "2c", "1/3", "2/3", 0], ["Te", "6k", 0.3212, 0, 0.2485]], "relaxed_in": "r²SCAN+rVV10", "starting_structure": "a calculated one from the Alexandria database"}, "ground_state": {"method": "r²SCAN+rVV10", "program": "dft", "energy_above_hull_meV_per_atom": 36}, "notes_on_the_results": {"notes": ["By their coarse meshes of k-points, the list's energies can be several meV off.", "This is the lowest state found from eight collinear starts. The list's distances and energies, per Mn, are from rougher runs with fewer k-points, on the structure relaxed from parallel spins. With the two compared states relaxed and with the full k-points, the best other state lies 38 meV per Mn higher. The list leaves out further states, from +58 up."]}}